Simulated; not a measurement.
{"formula": "NbCr2Si6", "space_group": "C222", "property": "magnetic ground state among collinear orders", "method": {"name": "r²SCAN", "program": "dft", "known_error": "On metals of V to Ni other than oxides and halides in our tests, it told rightly whether a magnet has a net moment or is an antiferromagnet in 82 of 96, made strong magnets' net moments 14% too large on average, and gave moments to 13 of 22 that have no magnetic order. Its competing phases and elements may have used any of our builds. Put on one zero, their energies agreed within 0.13 meV per atom in nine of ten, but about one magnetic run in fifty ended in another state."}, "notes": ["The moments are spins alone, and a site's is that within a sphere whose radius is about 0.4 of its atom's shortest bond.", "r²SCAN puts the magnetic metals Cr, Fe and Co too low in energy beside many of their compounds, so one that has been made can seem unstable, most of all where that element is among its competing phases.", "Plain r²SCAN's moments in the antiferromagnetic metals that we tested were about right where the measured ones are large, but 1 to 2 μB too high where those are about 2 μB or less. Plain r²SCAN also gives moments, small or large, to many metals that have no magnetic order."], "caution": "Some of these results are doubtful; see the notes after them.", "values": {"magnetic_order": "antiferromagnetic", "kind_of_order_is_decided_in_this_method": false, "net_moment_μB_per_formula_unit": 0.0, "site_moments_μB": {"Cr": [0.68, -0.68]}, "list_of_orders": [{"order": "the ground state's order (spins opposed in none of the Cr–Cr pairs at 3.08 Å, all at 4.42 Å and all at 4.90 Å)", "energy_meV_per_magnetic_atom": -3.1}, {"order": "parallel spins", "energy_meV_per_magnetic_atom": 0}, {"order": "spins opposed in none of the Cr–Cr pairs at 3.08 Å, all at 4.42 Å and none at 4.90 Å", "energy_meV_per_magnetic_atom": 8.9}, {"order": "spins opposed in all of the Cr–Cr pairs at 3.08 Å, all at 4.42 Å and none at 4.90 Å (0.5 μB on Cr)", "energy_meV_per_magnetic_atom": 15.9}]}, "structure": {"cell": {"a": 4.58, "b": 7.823, "c": 6.392}, "sites": [["Nb", "2a", 0, 0, 0], ["Cr", "4k", 0.25, 0.25, 0.6612], ["Si", "4g", 0, 0.335, 0], ["Si", "8l", 0.24, 0.4163, 0.34]], "relaxed_in": "r²SCAN", "starting_structure": "a guess, made by putting other elements into a known structure and scaling its cell"}, "ground_state": {"method": "r²SCAN", "program": "dft", "energy_above_hull_meV_per_atom": 87}, "notes_on_the_results": {"notes": ["By their coarse meshes of k-points, the list's energies can be several meV off.", "The magnetic order is undecided, since the lowest states are too close to rank with confidence. One of them has a net moment of 1.0 μB per formula unit, and the values are for another. Spins are parallel out to 3.08 Å, and opposed in all of the Cr–Cr pairs at 4.42 Å and in all at 4.53 Å.", "This is the lowest state found from 15 collinear starts. The list's distances and energies, per Cr, are from rougher runs with fewer k-points, on the structure relaxed from parallel spins. With the two compared states relaxed and with the full k-points, this state lies 2.2 meV per Cr below parallel spins. The list leaves out further states, from +16.3 up."]}}